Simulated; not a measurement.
{"formula": "MgZnGa6", "space_group": "P4/mmm", "property": "electric field gradients and quadrupole couplings", "method": {"name": "r²SCAN", "program": "dft", "known_error": "In our tests on 74 crystals, 83 quadrupole couplings of various elements lay typically 10% from the measured ones, and within 25% four times in five, though small ones can be far off."}, "caution": "Some of these results are doubtful; see the notes after them.", "values": {"sites": null}, "structure": {"cell": {"a": 4.051, "c": 9.06}, "sites": [["Mg", "1a", 0, 0, 0], ["Zn", "1b", 0, 0, 0.5], ["Ga", "2h", 0.5, 0.5, 0.1347], ["Ga", "4i", 0, 0.5, 0.3158]], "relaxed_in": "r²SCAN", "starting_structure": "a calculated one from the Alexandria database"}, "ground_state": {"method": "r²SCAN", "program": "dft", "energy_above_hull_meV_per_atom": 76, "magnetic_order": "none"}, "notes_on_the_results": {"notes": ["The gradients are for atoms at rest. Vzz is the tensor's principal value of largest size, in 10²¹ V/m², and η its asymmetry. C_Q is the size of eQVzz/h, for ⁶⁹Ga, which has spin 3/2 and Q = +171 mb (Stone, IAEA, INDC(NDS)-0833, 2021). A site's number counts its element's sites in the structure's order. None is given as a value, since a gradient at Ga didn't settle.", "At Ga1, Vzz = −2.25 along c (towards a neighbouring Ga) and η = 0, so ⁶⁹Ga has C_Q = 9.29 MHz and its NQR line at 4.64 MHz. A coarser mesh of k-points changes it by 6%.", "The gradient at Ga2 didn't settle, since its Vzz of about +0.41 changes by 0.15 on a coarser mesh of k-points.", "By Löwdin's projections, Ga1's p orbital along the axis of Vzz holds 0.82 electrons, and the two across it 0.85 each on average. These counts move charge from anions to cations, so they compare only between sites with like neighbours, and to about 0.03 electron. In our tests an imbalance of under 0.2 electron followed the gradient poorly.", "Vzz at other sites: Mg +0.36, Zn −1.72.", "At another element's site that isn't called unsure, a coarser mesh of k-points may change the gradient by up to a quarter, or by 0.04 × 10²¹ V/m² where it is small.", "The remaining notes are on the crystal's structure and ground state.", "The crystal's relaxation began in space group C2/m with 8 atoms in the primitive cell, and ended within 0.03 Å of the higher symmetry of space group P4/mmm."]}, "run_times": {"this_property": ["r²SCAN single point with electric field gradients, 2 runs (8 atoms): 11 s (1,210 k-points) and 73 s (2,700 k-points) on 16 vCPUs.", "r²SCAN single point (8 atoms, 588 k-points): 15 s on 16 vCPUs (Intel Xeon).", "Together these used 26 vCPU-minutes."]}}